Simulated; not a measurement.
{"formula": "C13H6S12", "space_group": "P-1", "property": "effective masses", "method": {"name": "r²SCAN+rVV10 without spin–orbit coupling or phonons, as the bare bands' conductivity masses, averaged over each edge's carriers at 300 K", "program": "The DFT code and BoltzTraP2 26.3.1", "known_error": "We have no test on crystals of molecules or on bands as narrow as its electrons', whose masses depend strongly on the functional, and whose real carriers often hop as small polarons."}, "notes": ["A carrier's mass is the harmonic mean over directions.", "The distance to the next band is the least at one k-point, among the states within 0.1 eV of the edge.", "Values are capped at 50 mₑ. A heavier mass is only rough, and the interpolation's noise can make it far too light.", "Coordinates of k are in the reciprocal axes of the conventional cell."], "caution": "Some of these results are doubtful; see the notes after them.", "values": {"electron_mass_mₑ": 3.0, "electron_masses_by_direction_mₑ": {"at 4° from a": 1.1, "at 4° from the normal to the ac plane": 9.8, "at 5° from the normal to the ab plane": "over 50"}, "electron_density_of_states_mass_mₑ": 3.4, "effective_density_of_conduction_states_at_300_K_per_cm3": 1.6e+20, "conduction_bottom_at": "zone-boundary point k = (0.5, 0.5, 0)", "distance_to_the_next_conduction_band_eV": 0.07, "hole_mass_mₑ": 1.6, "hole_masses_by_direction_mₑ": {"at 3° from the normal to the ac plane": 0.8, "along a": 1.9, "normal to the ab plane": 11}, "hole_density_of_states_mass_mₑ": 1.6, "effective_density_of_valence_states_at_300_K_per_cm3": 5e+19, "valence_top_at": "Γ", "distance_to_the_next_valence_band_eV": 0.57}, "structure": {"cell": {"a": 6.383, "b": 9.222, "c": 17.008, "alpha": 83.24, "beta": 81.9, "gamma": 69.68}, "sites": [["C", "2i", 0.033, 0.1347, 0.226], ["C", "2i", 0.036, 0.8819, 0.4243], ["C", "2i", 0.0702, 0.9797, 0.3619], ["C", "2i", 0.0813, 0.4943, 0.3588], ["C", "2i", 0.0873, 0.6675, 0.5371], ["C", "2i", 0.0928, 0.3604, 0.1052], ["C", "2i", 0.0977, 0.7372, 0.16], ["C", "2i", 0.1174, 0.5913, 0.2963], ["C", "2i", 0.1341, 0.2789, 0.4705], ["C", "2i", 0.2562, 0.0774, 0.2338], ["C", "2i", 0.2903, 0.8618, 0.044], ["C", "2i", 0.2999, 0.3261, 0.147], ["C", "2i", 0.3162, 0.6875, 0.1727], ["H", "2i", -0.0137, 0.4812, 0.1114], ["H", "2i", 0.1355, 0.3413, 0.042], ["H", "2i", 0.2595, 0.3717, 0.2056], ["H", "2i", 0.2645, 0.9718, 0.0685], ["H", "2i", 0.3374, 0.8689, 0.98], ["H", "2i", 0.4163, 0.3776, 0.1113], ["S", "2i", 0.0321, 0.8156, 0.0642], ["S", "2i", 0.0852, 0.7592, 0.8578], ["S", "2i", 0.096, 0.2854, 0.7602], ["S", "2i", 0.1479, 0.8893, 0.6893], ["S", "2i", 0.1876, 0.5112, 0.6056], ["S", "2i", 0.234, 0.1219, 0.5388], ["S", "2i", 0.2575, 0.7579, 0.4772], ["S", "2i", 0.3043, 0.3685, 0.4102], ["S", "2i", 0.3354, 0.9927, 0.3277], ["S", "2i", 0.3859, 0.6047, 0.2668], ["S", "2i", 0.4548, 0.1187, 0.1628], ["S", "2i", 0.49, 0.2909, 0.9072]], "relaxed_in": "r²SCAN+rVV10", "starting_structure": "a measured one from the Crystallography Open Database"}, "ground_state": {"method": "r²SCAN+rVV10", "program": "dft", "energy_above_hull_meV_per_atom": 301, "magnetic_order": "none"}, "notes_on_the_results": {"notes": ["Electrons, whose edge lies at the zone-boundary point k = (0.5, 0.5, 0): 1.14 mₑ at 4° from a, 9.75 at 4° from the normal to the ac plane and 76 at 5° from the normal to the ab plane, with a harmonic mean of 3.02. Their density-of-states mass, with all bands and valleys, is 3.41 mₑ. At the edge's own wavevector, the next band lies 0.14 eV higher. Among the states within 0.1 eV of the edge, that vertical distance falls to about 0.07 eV.", "The gap of these bands, 1.00 eV, is well under HSE06's with spin–orbit coupling, 1.77, so their edges may be other states than the real ones, or have other shapes.", "The remaining notes are on the crystal's structure and ground state.", "In our tests on crystals of molecules, so narrow a gap in r²SCAN+rVV10 was typically 25 to 40% narrower than HSE06's, which may itself be too narrow."]}, "run_times": {"this_property": ["r²SCAN+rVV10 single point with band energies, 5 runs (62 atoms, 30 k-points): from 34 s (bands at 42 k-points) to 2.6 min (bands at 320 k-points) on 16 vCPUs (Intel Xeon), summing to 8.9 min.", "BoltzTraP2, band interpolation and Boltzmann transport (62 atoms, 6 bands, 469 irreducible k-points): 4 s on 4 vCPUs (Intel Xeon).", "Together these used 2.4 vCPU-hours."]}}